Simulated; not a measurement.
{"formula": "Rb2NaMnF6", "space_group": "I4/mmm", "property": "magnetic ordering temperature, exchange couplings and magnons", "method": {"name": "r²SCAN+U (U = 1.7 eV on Mn) fit to collinear orders' energies, with a classical Monte Carlo", "program": "The DFT code and UppASD 6.0.2", "known_error": "On oxides and fluorides with a U it was mostly too low, and came within a quarter of the measured ordering temperature for 7 of 9 in our first test but only 1 of 11 in a second, where it gave 0.1 to 2 times the measured one, and it was far too high for a ferromagnetic iodide."}, "notes": ["These values belong to the calculated collinear order, which may well not be the real one, and another order would have others.", "The couplings are from the energies of collinear orders, with the relaxed crystal held. 14 runs were made, in cells of up to 40 atoms. The k-meshes have 16 to 36 points.", "The Curie–Weiss temperature is much rougher than an ordering temperature, and can have the wrong sign where couplings compete.", "A coupling's neighbours are the number of such pairs that an atom of its first site has, on average.", "With the same couplings, quantum spins S would have mean-field and Curie–Weiss temperatures (S + 1)/S times as large as these classical ones.", "With a U the couplings and magnons may still be too strong. Classical spins order too low, which can hide that in the temperature.", "The remaining notes are on the crystal's structure and ground state.", "In our tests on five chlorides and bromides, the gap in r²SCAN with a U was up to 1.5 eV too narrow. We have tested no fluoride, whose gap may be several eV too narrow.", "r²SCAN+U can choose the wrong magnetic order, or give one to a crystal that really has none."], "caution": "Some of these results are doubtful; see the notes after them.", "values": {"curie_temperature_K": 0.75, "mean_field_temperature_K": 1.3, "curie_weiss_temperature_K": 1.3, "model_keeps_the_order": true, "magnon_bandwidth_meV": 0.55, "spin_wave_stiffness_meV_Å2": 0.59, "exchange_stiffness_pJ_per_m": 0.01, "mean_spins_with_what_they_induce_μB": {"Mn": 4.0}, "chief_couplings": [{"pair": "Mn–Mn", "distance_Å": 5.88, "neighbours": 4, "J_meV": -0.05}, {"pair": "Mn–Mn", "distance_Å": 6.02, "neighbours": 8, "J_meV": 0.07}, {"pair": "Mn–Mn", "distance_Å": 8.31, "neighbours": 4, "J_meV": 0.0}, {"pair": "Mn–Mn", "distance_Å": 8.7, "neighbours": 2, "J_meV": -0.01}]}, "measured": ["Measured: Curie-Weiss temperature -8 K (powder, magnetic susceptibility)."], "structure": {"cell": {"a": 5.879, "c": 8.704}, "sites": [["Rb", "4d", 0, 0.5, 0.25], ["Na", "2a", 0, 0, 0], ["Mn", "2b", 0, 0, 0.5], ["F", "4e", 0, 0, 0.2587], ["F", "8h", 0.2747, 0.2747, 0]], "relaxed_in": "r²SCAN+U (U = 1.7 eV on Mn)", "starting_structure": "a measured one from the Crystallography Open Database"}, "ground_state": {"method": "r²SCAN+U", "program": "dft", "energy_above_hull_meV_per_atom": 0, "magnetic_order": "ferromagnetic", "kind_of_order_is_decided_in_this_method": false}, "notes_on_the_results": {"notes": ["They are fitted to E = −Σ J e·e over pairs of unit vectors, so a positive J favours parallel spins. There are 4 couplings, out to 8.7 Å, which take in those of longer bonds. The fit misses the energies by 0.00 meV per spin, where those energies span 0.55 meV per spin.", "All of one atom's couplings add up to: Mn +0.33 meV.", "In the model this order is stable against every small turn, so no spiral, canting or other order lies lower.", "Couplings that oppose this order cancel 41% of those that favour it. The Monte Carlo's figure is sensitive to errors in that share.", "The magnons are from linear spin-wave theory without anisotropy. Their stiffness is the geometric mean of three principal values that run from 0.29 to 2.4 meV Å².", "The remaining notes are on the crystal's structure and ground state.", "The magnetic order is undecided, since the lowest states are too close to rank with confidence.", "The gap depends on the order: in r²SCAN+U and on the same k-points, another state, with opposed spins and no net moment, has a gap that is 0.16 eV wider."]}, "run_times": {"this_property": ["r²SCAN+U single point, 10 runs (spin-polarised): from 16 s (20 atoms, 32 k-points) to 43 s (40 atoms, 16 k-points) on 4 vCPUs (AMD EPYC), summing to 3.9 min.", "r²SCAN+U single point, 4 runs (40 atoms, 16 k-points, spin-polarised): 12 to 18 s each on 16 vCPUs (AMD EPYC), summing to 59 s.", "UppASD, classical Heisenberg Monte Carlo temperature scan with the model's ground state and spin waves (1 spin and 9 couplings per cell, supercells of some thousands of spins): 22 s on 16 vCPUs (AMD EPYC).", "Together these used 37 vCPU-minutes."]}}